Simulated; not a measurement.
{"defect": "a vacancy of N", "passivant": "H and F", "place": "1.4 Å into the GaN from interface 1, the Ga face, (0001), of GaN under Si₃N₄", "stack": "Si₃N₄ on the polar faces of GaN", "series": ["the passivants of one N vacancy (at N133, a vacancy of N) in a stack of Si₃N₄ on the polar faces of GaN, by the passivant", "H and F, at the vacancy that N133 leaves in a stack of Si₃N₄ on the polar faces of Al₀.₂₅Ga₀.₇₅N, and in stacks of the same bonding, by the channel's share of Al"], "model": "The clean cell has 292 atoms and is 11.5 × 11.5 Å in the plane. It repeats 12 Å of GaN and 11 Å of amorphous Si₃N₄, with no vacuum. In the plane the GaN has r²SCAN's lattice constant (a = 3.184 Å). The film is one small network of about 3.0 g/cm³, which stands in for the glass. 10% of its atoms are H, which its band edges and permittivity leave out. Interface 1 has 13 Ga–N bonds to the film. Interface 2 has seven N–Si bonds to the film, with three threefold N atoms left unbonded to it. Both faces' bonding was chosen by counting electrons, to fill every bond and to offset the crystal's polarisation. In r²SCAN the highest filled level, which lies mostly on N in the film, is 0.4 eV over the channel's valence edge. The cell has one twofold N atom, five fourfold N atoms and one fivefold Si atom. The cell is one of 48 networks that were annealed by switching bonds under a model of springs, with 21 H atoms on chosen sorts of site. The learned potential PET-MAD relaxed the lowest, and r²SCAN chose among eight for a low energy, a clean gap, a small field in the channel and a usual density. The cell was aged until 47 anneals and pushes with PET-MAD proposed nothing that r²SCAN put 0.01 eV lower. r²SCAN then relaxed its atoms and its period. A real interface has many local structures, and this is only one.", "method": "Plane-wave PAW DFT in our DFT code, with waves that fade out about a cutoff of 510 eV and end at 561, the one k-point (¼, ¼, ¼) and 0.01 eV of Gaussian smearing. The meta-GGA r²SCAN and the screened hybrid HSE06 each relaxed all the atoms, at a fixed lattice. The learned potential PET-MAD, which knows no charge, relaxed 86 starts of the bare defect and 60 with the passivant, and proposed their forms. Rough neutral single points, and then the relaxed states' orbitals, suggested which charges could be stable with the Fermi level between about 0.0 and 4.8 eV on HSE06's scale below. No charge past ±4 was tried, nor past ±2 in a cell that differs from the clean one only by an O atom or an added H. r²SCAN relaxed the likeliest forms, and any that were built by rule, with the charge +3, +2, +1, 0, −1, −2, −3 or −4 when bare and +3, +2, +1 or 0 with the passivant. In each charge that the bare defect or the passivated one held, it also relaxed any new form among the lowest two that another learned potential found from those forms and 32 or more distortions. For the bare and the passivated defect that search had two rounds, whose starts and forms are counted together, repeats included. The second had more and other distortions, and handed up to twice as many forms to r²SCAN. HSE06 relaxed the lowest of them, and further starts. Each charge's lowest state was then solved again with a free spin and a search for lower electronic states. A charge counts only if it stays at the defect, and its periodic images are removed by this study's own solution of Komsa and Pasquarello's model for layered dielectrics. The single points are only of the charges that HSE06 holds. So small a cell can't show a shallow level. A layer's band edges are calculated apart, in the same functional on a k-mesh, and lined up by the potential at its inner atoms. They are the bulk material's, and lack a thin layer's confinement, though a monolayer's are those of the lone sheet. A crystal's have r²SCAN's shift from spin–orbit coupling, which nothing else has, and a glass's lie in the tails of its bands. No energy has vibrations or temperature.", "known_errors": "Against 10 measured activation energies of H₂'s reaction with dangling bonds and of the H's loss, with zero-point terms, HSE06 was 0.35 eV off on average (16% of their size). That missed our marks, but beat predicting no change between like cases. The others' mean misses were: HISS 0.36 eV (17%), r²SCAN 0.39 eV (18%). At the Si and Ge of a channel, its barriers counted from H₂ in the gas were on average 0.33 eV too low (21%), and its energies to free an H atom 0.48 eV too high (18%). Some of the measured barriers count from H₂ dissolved in the oxide, which could move that first error by 0.1 eV (6%) either way. Those are all in Si, SiGe, SiC or SiO₂, and no other material's, passivant's or step's energy was checked. r²SCAN's anharmonic X–H stretches were on average 2.6% from 12 measured ones, some of them on free surfaces. That failed our check, as it did no better between like cases than predicting no change. Against 10 measured levels of dangling bonds at Si and SiC under SiO₂, HSE06 was 0.58 eV off on average (28% of the gap). That failed our check, as it did no better between like cases than predicting no change. On Si its +1/0 levels were on average 0.31 eV too low (28%), and its 0/−1 levels 0.13 eV too high (12%). On SiC those of a C adatom over a second-layer C, which may not be the measured centre, were 2.01 eV too high (62%). On the hollow site, which was tried afterwards, its +1/0 level was 0.43 eV too low (13%), and its 0/−1 level 0.92 eV too high (28%). Against 46 measured levels of main-group defects in bulk crystals, placed in the middle of such stacks' channels, HSE06 gave a value for 43, and was 0.13 eV off on average (7% of the gap). That missed our marks, but beat predicting no change between like cases. Against 24 measured levels of transition metals placed likewise, HSE06 was 0.18 eV off on average (13% of the gap). That passed our check. Against 9 measured levels in insulators, which are less surely assigned, HSE06 gave a value for 7, and was 0.54 eV off on average (8% of the insulator's calculated gap), mostly too low. That missed our marks, but beat predicting no change between like cases. Against 36 measured valence offsets at insulators, HSE06 was 0.73 eV off on average (36% of their size), mostly too low. That missed our marks, but beat predicting no change between like cases. HSE06's isotropic hyperfine couplings were a median of 22% from 9 measured ones. That missed our marks, but beat predicting no change between like cases. This stack's HSE06 barrier for holes from amorphous Si₃N₄ into GaN, at its (0001) face, is 0.10 eV (23%) over the median of 4 laboratories' measurements, which span 1.6 eV. This stack's HSE06 barrier for holes from GaN into amorphous Si₃N₄, at its (000-1) face, is 0.51 eV (11% of the latter layer's calculated gap) under the median of 2 laboratories' measurements. At the nitride's K centre (a dangling bond on Si with three N behind it), HSE06 had the neutral's spin on that Si, as measured, at 6 of 6 sites, and the measured negative U at 2 of 6 sites (with no value at 1). The mean of its two levels was 1.22 eV too low (27% of the gap). This is no independent check. A 4×4 k-mesh moved r²SCAN's formation energies of seven defects by up to 0.03 eV (about 1%) in a stack on Si that is 12 Å wide, and a Si vacancy's by 0.18 eV (about 5%) in one of 11 Å. The search for forms had one round unless the method says two, and it can miss a lower one, above all in a glass. After one round, a harder search put some charge over 0.1 eV lower in r²SCAN in 18 of 70 random defects, by 0.55 eV on average (19% of those formation energies) and up to 1.3. After two, a third round did so in 8 of 50 others, by 0.47 eV on average (23% of those formation energies) and up to 1.0. A state with fewer than two unpaired electrons had our DFT code's light search for lower electronic states, and its standard one lowered none of 180 such states. In 139 defects, VASP's r²SCAN levels on the same structures differed by 0.02 eV on average (0.8% of the first layer's HSE06 gap). In 73 cases drawn at random, a wider search from another seed found a passivated form over 0.1 eV lower in r²SCAN for 21, by up to 3.44 eV (74% of its binding energy). In 69 cases, VASP's r²SCAN binding energy on the same structures differed by 0.03 eV on average (0.5%).", "notes": ["In HSE06 the valence band of amorphous Si₃N₄ reaches into the gap of GaN, to 0.54 eV, so a level or a Fermi level under that lies in that band.", "With the passivant: In charge +1 the atoms ended in different forms in HSE06 and r²SCAN, so part of their difference is one of structure."], "conventions": "Edges, levels and orbitals count from each functional's own valence edge of GaN, where that layer comes nearest to the bare defect. A built-in field makes that edge vary with depth, which moves any energy that changes the charge. A binding energy is what it takes to remove the passivant, and a reaction energy is negative where passivation gives energy off. An energy at an edge or at mid-gap has the Fermi level there in GaN, and each defect in its lowest held charge. Atoms keep their numbers in the clean stack, added ones follow those, and z runs across the layers. Each near atom is at its periodic image nearest the defect, so a bond may cross the cell's edge. An IAO charge is an atom's charge in our DFT code's intrinsic atomic orbitals.", "band_edges_eV": {"HSE06": {"GaN": {"valence": 0.0, "conduction": 3.21}, "amorphous Si₃N₄": {"valence": 0.54, "conduction": 4.98}}, "HISS": {"GaN": {"valence": 0.0, "conduction": 4.06}, "amorphous Si₃N₄": {"valence": 0.44, "conduction": 5.71}}, "TASK": {"GaN": {"valence": 0.0, "conduction": 3.11}, "amorphous Si₃N₄": {"valence": 0.62, "conduction": 5.13}}, "r²SCAN": {"GaN": {"valence": 0.0, "conduction": 2.36}, "amorphous Si₃N₄": {"valence": 0.6, "conduction": 4.15}}, "G₀W₀ from HSE06, in the bulk crystal, on HSE06's scale, with no like correction to the defect's levels": {"known_error": "G₀W₀'s edges aren't shown to be better than the hybrids'. It has no vertex terms or vibrations, its gap of Si is 1.41 eV, or 26% over the 1.12 measured at room temperature, and a start from r²SCAN made seven crystals' gaps 6 to 15% narrower.", "GaN": {"valence": -0.8, "conduction": 3.11}}}, "binding_energy_eV": {"against a free H atom and a free F atom": {"with both in charge +3": {"HSE06": 9.52, "HISS": 9.79, "r²SCAN": 9.81}, "with both in charge +2": {"HSE06": 7.7, "HISS": 7.96, "r²SCAN": 8.01}, "with both in charge +1": {"HSE06": 6.31, "HISS": 6.55, "r²SCAN": 6.72}, "at the valence edge": {"HSE06": 9.52, "HISS": 9.79, "r²SCAN": 9.61}, "at mid-gap": {"HSE06": 7.2, "HISS": 7.46, "r²SCAN": 7.24}, "at the conduction edge": {"HSE06": 6.1, "HISS": 5.7, "r²SCAN": 6.72}}}, "reaction_energy_at_mid-gap_eV": {"exchanging atoms with H₂ molecules and F₂ molecules": {"HSE06": -4.16, "HISS": -4.55, "r²SCAN": -4.05}, "from HF": {"HSE06": -1.25, "HISS": -1.51, "r²SCAN": -1.23}}, "effect on the gap of GaN": {"bare, it has a deep level in the gap; with the passivant, it has a deep level in the gap": ["HSE06", "HISS", "TASK", "r²SCAN"]}, "lowest_held_charges_as_the_Fermi_level_rises_through_that_gap": {"bare": {"HSE06": ["+3", "+1", "0", "−1"], "HISS": ["+3", "+1", "0", "−1"], "TASK": ["+1", "0", "−1"], "r²SCAN": ["+1", "0"]}, "passivated": {"HSE06": ["+3", "+1"], "HISS": ["+3", "+1"], "TASK": ["+3", "+1"], "r²SCAN": ["+3", "+1"]}}, "charge_transition_levels_eV": {"bare": {"+3/+2, which are never the lowest together in HSE06": {"HSE06": 0.53, "HISS": 0.94, "TASK": 0.04, "r²SCAN": -0.06}, "+3/+1": {"HSE06": 0.44, "HISS": 0.86, "TASK": -0.08, "r²SCAN": -0.1}, "+2/+1, which are never the lowest together in HSE06": {"HSE06": 0.36, "HISS": 0.78, "TASK": -0.2, "r²SCAN": -0.14}, "+1/0": {"HSE06": 3.02, "HISS": 3.54, "TASK": 2.6, "r²SCAN": 2.36}, "0/−1": {"HSE06": 3.2, "HISS": 3.72, "TASK": 2.79, "r²SCAN": 2.62}}, "passivated": {"+3/+2, which are never the lowest together in HSE06": {"HSE06": 2.34, "HISS": 2.77, "TASK": 2.05, "r²SCAN": 1.74}, "+3/+1": {"HSE06": 2.05, "HISS": 2.48, "TASK": 1.74, "r²SCAN": 1.44}, "+2/+1, which are never the lowest together in HSE06": {"HSE06": 1.76, "HISS": 2.2, "TASK": 1.43, "r²SCAN": 1.14}}}, "agreement_of_the_functionals": {"spread_of_the_binding_energy_at_mid-gap": "0.26 eV, or 4% of HSE06's binding energy", "all_give_the_reaction_with_the_elements_one_sign": true}, "bare_at_mid-gap_in_HSE06": [{"charge": "+1", "net_spin_moment_mu_B": 0, "atoms": [{"atom": "Ga118", "bonds_angstrom": {"N102": 1.932, "N101": 1.938, "N104": 1.939}, "bond_angles_degrees": [109.3, 109.6, 111.1], "iao_charge": 0.65, "iao_charge_in_the_clean_stack": 0.85}, {"atom": "Ga147", "bonds_angstrom": {"N238": 1.904, "N131": 1.925, "N134": 1.932}, "bond_angles_degrees": [104.8, 112.1, 114.0], "iao_charge": 0.66, "iao_charge_in_the_clean_stack": 0.84}, {"atom": "Ga146", "bonds_angstrom": {"N243": 1.911, "N128": 1.919, "N130": 1.941}, "bond_angles_degrees": [107.3, 107.9, 117.5], "iao_charge": 0.71, "iao_charge_in_the_clean_stack": 0.86}, {"atom": "Ga149", "bonds_angstrom": {"N253": 1.868, "N135": 1.902, "N123": 1.912}, "bond_angles_degrees": [108.9, 113.0, 116.9], "iao_charge": 0.76, "iao_charge_in_the_clean_stack": 0.84}], "distances_across_the_defect_angstrom": {"Ga118–Ga147": 3.03, "Ga147–Ga146": 3.06, "Ga118–Ga146": 3.09, "Ga118–Ga149": 3.25, "Ga147–Ga149": 3.25, "Ga146–Ga149": 3.33}, "largest_move_of_a_host_atom_angstrom": {"within 5 Å": 0.14, "beyond": 0.04}, "localised_orbitals": [{"eV": -0.24, "spin": "both", "filling": 1.0, "share_on_the_near_atoms": 0.43, "largest_shares": {"Ga118": 0.07, "Ga147": 0.06, "Ga146": 0.06, "N238": 0.04}}, {"eV": 3.4, "spin": "both", "filling": 0.0, "share_on_the_near_atoms": 0.63, "largest_shares": {"Ga149": 0.17, "Ga146": 0.12, "N135": 0.06, "Ga147": 0.05}}, {"eV": 4.0, "spin": "both", "filling": 0.0, "share_on_the_near_atoms": 0.73, "largest_shares": {"Ga147": 0.21, "Ga146": 0.1, "Ga149": 0.09, "Ga118": 0.07}}, {"eV": 4.21, "spin": "both", "filling": 0.0, "share_on_the_near_atoms": 0.61, "largest_shares": {"Ga118": 0.2, "Ga146": 0.09, "Ga147": 0.06, "N104": 0.04}}], "included_correction_for_periodic_images_eV": 0.11}], "passivated_in_HSE06": [{"charge": "+3", "net_spin_moment_mu_B": 0, "atoms": [{"atom": "H293", "bonds_angstrom": {"N243": 1.032}, "iao_charge": 0.31}, {"atom": "F294", "bonds_angstrom": {"Ga146": 2.04, "Ga147": 2.201}, "bond_angles_degrees": [110.8], "iao_charge": -0.44}, {"atom": "Ga118", "bonds_angstrom": {"N102": 1.873, "N104": 1.878, "N101": 1.881}, "bond_angles_degrees": [117.6, 117.6, 119.7], "iao_charge": 0.92, "iao_charge_in_the_clean_stack": 0.85}, {"atom": "Ga147", "bonds_angstrom": {"N238": 1.862, "N134": 1.864, "N131": 1.874, "F294": 2.201}, "bond_angles_degrees": [94.1, 100.8, 103.4, 108.8, 119.9, 123.1], "iao_charge": 0.92, "iao_charge_in_the_clean_stack": 0.84}, {"atom": "Ga146", "bonds_angstrom": {"N128": 1.858, "N130": 1.867, "N243": 1.994, "F294": 2.04}, "bond_angles_degrees": [96.2, 105.5, 109.9, 110.1, 116.0, 116.7], "iao_charge": 0.96, "iao_charge_in_the_clean_stack": 0.86}, {"atom": "Ga149", "bonds_angstrom": {"N253": 1.85, "N135": 1.861, "N123": 1.877}, "bond_angles_degrees": [113.2, 115.3, 122.7], "iao_charge": 0.92, "iao_charge_in_the_clean_stack": 0.84}], "distances_across_the_defect_angstrom": {"Ga147–Ga146": 3.49, "Ga118–Ga146": 3.5, "Ga146–Ga149": 3.63, "Ga118–Ga147": 3.64, "Ga147–Ga149": 3.66, "Ga118–Ga149": 3.72}, "new_bonds_angstrom": {"Ga146–F294": 2.04, "Ga147–F294": 2.2, "N243–H293": 1.03}, "largest_move_of_a_host_atom_angstrom": {"within 5 Å": 0.34, "beyond": 0.16}, "localised_orbitals": [{"eV": 2.96, "spin": "both", "filling": 0.0, "share_on_the_near_atoms": 0.35, "largest_shares": {"F294": 0.07, "Ga149": 0.05, "Ga146": 0.04, "N135": 0.04}}, {"eV": 3.62, "spin": "both", "filling": 0.0, "share_on_the_near_atoms": 0.37, "largest_shares": {"F294": 0.09, "Ga149": 0.06, "Ga146": 0.06, "Ga147": 0.04}}], "included_correction_for_periodic_images_eV": 0.99, "near_atoms_angstrom": {"F294": [0.28, 0.2, -0.95], "Ga146": [-0.19, -1.69, -0.34], "Ga147": [-1.21, 1.65, -0.22], "N243": [0.04, -1.35, 1.61], "N238": [-1.05, 1.11, 1.56], "Si198": [0.39, 0.4, 2.17], "Ga149": [2.37, 0.88, -0.19], "N253": [1.96, 0.65, 1.6], "H293": [-0.93, -1.53, 1.91], "N128": [-1.9, -2.14, -0.91], "N131": [-2.79, 0.92, -0.93], "N130": [1.2, -2.77, -0.97], "Ga118": [0.3, 0.24, -3.21], "Si200": [-2.57, 0.47, 2.22], "N134": [-0.57, 3.28, -0.85], "N290": [-2.89, -1.09, 1.61], "Si208": [1.17, -2.6, 2.1], "N123": [3.41, -0.48, -0.95], "N135": [2.54, 2.67, -0.68], "N101": [-0.15, -1.57, -3.49], "N102": [-1.04, 1.52, -3.47], "Ga150": [1.11, 3.91, -0.1], "N104": [2.09, 0.79, -3.43], "H158": [-1.49, -3.82, 2.1], "Si214": [-3.49, -2.52, 2.38], "N157": [-2.47, -4.02, 1.85]}}, {"charge": "+2", "net_spin_moment_mu_B": 1, "atoms": [{"atom": "H293", "bonds_angstrom": {"N243": 1.029}, "iao_charge": 0.31}, {"atom": "F294", "bonds_angstrom": {"Ga149": 1.998, "Ga147": 2.04, "Ga118": 2.131}, "bond_angles_degrees": [114.3, 121.5, 124.0], "iao_charge": -0.43}, {"atom": "Ga118", "bonds_angstrom": {"N102": 1.891, "N104": 1.898, "N101": 1.901, "F294": 2.131}, "bond_angles_degrees": [88.8, 93.3, 115.5, 115.6, 117.9, 120.6], "iao_charge": 0.89, "iao_charge_in_the_clean_stack": 0.85}, {"atom": "Ga147", "bonds_angstrom": {"N238": 1.876, "N134": 1.887, "N131": 1.891, "F294": 2.04}, "bond_angles_degrees": [87.1, 104.9, 107.6, 115.4, 118.1, 121.6], "iao_charge": 0.9, "iao_charge_in_the_clean_stack": 0.84}, {"atom": "Ga146", "bonds_angstrom": {"N128": 1.913, "N130": 1.925, "N243": 2.114}, "bond_angles_degrees": [104.8, 111.8, 112.0], "iao_charge": 0.62, "iao_charge_in_the_clean_stack": 0.86}, {"atom": "Ga149", "bonds_angstrom": {"N253": 1.86, "N135": 1.878, "N123": 1.896, "F294": 1.998}, "bond_angles_degrees": [91.2, 104.3, 108.7, 113.2, 113.8, 121.5], "iao_charge": 0.92, "iao_charge_in_the_clean_stack": 0.84}], "distances_across_the_defect_angstrom": {"Ga118–Ga146": 3.25, "Ga147–Ga146": 3.33, "Ga118–Ga147": 3.5, "Ga146–Ga149": 3.54, "Ga147–Ga149": 3.56, "Ga118–Ga149": 3.6}, "new_bonds_angstrom": {"Ga118–F294": 2.13, "Ga147–F294": 2.04, "Ga149–F294": 2.0, "N243–H293": 1.03}, "largest_move_of_a_host_atom_angstrom": {"within 5 Å": 0.31, "beyond": 0.1}, "hirshfeld_spins": {"Ga146": 0.39, "F294": 0.09, "N128": 0.08, "N130": 0.06}, "hyperfine_couplings_MHz": [{"atom": "Ga146", "isotope": "Ga-69", "isotropic": 2700.7, "principal_values": [2602.3, 2605.4, 2894.5]}, {"atom": "F294", "isotope": "F-19", "isotropic": 1202.5, "principal_values": [1091.7, 1093.3, 1422.4]}, {"atom": "N128", "isotope": "N-14", "isotropic": 30.7, "principal_values": [26.6, 26.7, 38.8]}, {"atom": "N130", "isotope": "N-14", "isotropic": 21.1, "principal_values": [18.1, 18.1, 27.3]}], "localised_orbitals": [{"eV": 1.13, "spin": "up", "filling": 1.0, "share_on_the_near_atoms": 0.74, "largest_shares": {"Ga146": 0.36, "F294": 0.12, "N128": 0.09, "N130": 0.07}}, {"eV": 2.84, "spin": "down", "filling": 0.0, "share_on_the_near_atoms": 0.65, "largest_shares": {"Ga146": 0.26, "F294": 0.11, "N128": 0.06, "Ga118": 0.05}}], "included_correction_for_periodic_images_eV": 0.45}, {"charge": "+1", "net_spin_moment_mu_B": 0, "atoms": [{"atom": "H293", "bonds_angstrom": {"N243": 1.03}, "iao_charge": 0.3}, {"atom": "F294", "bonds_angstrom": {"Ga149": 1.897, "Ga147": 1.923}, "bond_angles_degrees": [146.0], "iao_charge": -0.46}, {"atom": "Ga118", "bonds_angstrom": {"N101": 1.966, "N102": 1.97, "N104": 1.985, "Ga146": 2.566}, "bond_angles_degrees": [78.0, 103.5, 110.8, 111.7, 124.1, 124.8], "iao_charge": 0.64, "iao_charge_in_the_clean_stack": 0.85}, {"atom": "Ga147", "bonds_angstrom": {"N238": 1.88, "N134": 1.896, "N131": 1.896, "F294": 1.923}, "bond_angles_degrees": [82.2, 97.6, 107.4, 118.2, 123.3, 125.9], "iao_charge": 0.92, "iao_charge_in_the_clean_stack": 0.84}, {"atom": "Ga146", "bonds_angstrom": {"N130": 1.955, "N128": 1.957, "N243": 2.257, "Ga118": 2.566}, "bond_angles_degrees": [97.4, 101.7, 101.7, 105.3, 108.2, 139.8], "iao_charge": 0.5, "iao_charge_in_the_clean_stack": 0.86}, {"atom": "Ga149", "bonds_angstrom": {"N253": 1.863, "N135": 1.889, "F294": 1.897, "N123": 1.904}, "bond_angles_degrees": [84.7, 96.2, 114.2, 114.8, 118.6, 121.7], "iao_charge": 0.93, "iao_charge_in_the_clean_stack": 0.84}], "distances_across_the_defect_angstrom": {"Ga118–Ga146": 2.57, "Ga147–Ga146": 3.3, "Ga118–Ga147": 3.36, "Ga146–Ga149": 3.48, "Ga118–Ga149": 3.52, "Ga147–Ga149": 3.65}, "new_bonds_angstrom": {"Ga118–Ga146": 2.57, "Ga147–F294": 1.92, "Ga149–F294": 1.9, "N243–H293": 1.03}, "largest_move_of_a_host_atom_angstrom": {"within 5 Å": 0.45, "beyond": 0.1}, "localised_orbitals": [{"eV": 0.8, "spin": "both", "filling": 1.0, "share_on_the_near_atoms": 0.64, "largest_shares": {"Ga146": 0.26, "Ga118": 0.15, "N101": 0.1, "F294": 0.09}}], "included_correction_for_periodic_images_eV": 0.12}], "hydrogen's_vibrations_in_r²SCAN": {"charge": "+3", "stretches_with_only_that_bond's_atoms_moving_per_cm": [{"bond": "N243–H293", "length_angstrom": 1.034, "with_H": {"harmonic": 3166, "anharmonic_fundamental": 2942}, "with_D": {"harmonic": 2313, "anharmonic_fundamental": 2194}}]}, "higher_forms_with_the_passivant": {"charge +3": {"HSE06": [{"eV_higher": 0.06, "net_spin_moment_mu_B": 0, "new_bonds_angstrom": {"Ga146–F294": 2.11, "Ga147–F294": 2.16, "N290–H293": 1.05}}], "r²SCAN": [{"eV_higher": 0.1, "net_spin_moment_mu_B": 0, "new_bonds_angstrom": {"Ga118–F294": 2.21, "Ga146–F294": 2.11, "Ga147–F294": 2.16, "N290–H293": 1.06}}, {"eV_higher": 0.62, "net_spin_moment_mu_B": 0, "new_bonds_angstrom": {"Ga146–F294": 2.18, "Ga147–F294": 2.04, "N238–H293": 1.02}}]}, "charge +2": {"r²SCAN": [{"eV_higher": 0.23, "net_spin_moment_mu_B": 1, "new_bonds_angstrom": {"Ga118–F294": 2.05, "Ga146–F294": 1.93, "Ga147–F294": 2.07, "N243–H293": 1.03}}, {"eV_higher": 0.28, "net_spin_moment_mu_B": 1, "new_bonds_angstrom": {"Ga118–F294": 2.13, "Ga147–F294": 2.02, "Ga149–F294": 1.99, "N290–H293": 1.07}}]}, "charge +1": {"r²SCAN": [{"eV_higher": 0.06, "net_spin_moment_mu_B": 0, "new_bonds_angstrom": {"Ga118–Ga146": 2.55, "Ga147–F294": 1.93, "Ga149–F294": 1.9, "N243–H293": 1.03}}, {"eV_higher": 0.47, "net_spin_moment_mu_B": 0, "new_bonds_angstrom": {"Ga118–H293": 1.73, "Ga146–F294": 1.95, "Ga147–H293": 1.61, "Ga149–F294": 1.93}}, {"eV_higher": 0.69, "net_spin_moment_mu_B": 0, "new_bonds_angstrom": {"Ga118–F294": 1.95, "Ga146–F294": 1.89, "Ga147–Ga149": 2.75, "Ga147–F294": 2.16, "N243–H293": 1.03}}]}}, "charges_tried_and_not_held_with_the_passivant": {"HSE06": {"0": "an electron lay in the stack's own empty states, wholly or in part"}, "r²SCAN": {"0": "an electron lay in the stack's own empty states, wholly or in part"}}, "run_times": ["r²SCAN relaxation in our DFT code, 33 runs (291 to 292 atoms): 60 to 1,066 s each on 16 vCPUs (AMD EPYC, Intel Xeon).", "search of the defect's forms with the learned potential PET-MAD, 4 runs (291 to 293 atoms): 309 to 465 s each on 16 vCPUs (AMD EPYC, Intel Xeon).", "r²SCAN single point with a search for lower states in our DFT code, 6 runs (291 to 292 atoms): 124 to 235 s each on 16 vCPUs (AMD EPYC).", "r²SCAN rough single points on the proposed forms in our DFT code, 14 runs (291 to 293 atoms): 91 to 322 s each on 16 vCPUs (AMD EPYC, AMD EPYC 9755, Intel Xeon, Intel Xeon 6975P-C, Intel Xeon Platinum 8259CL).", "relaxations with a learned potential, and not DFT, 16 runs (291 to 293 atoms): 4 to 15 s each on one shared H100.", "HSE06 relaxation in our DFT code, 4 runs (291 to 292 atoms): 368 to 636 s each on 16 vCPUs (AMD EPYC, Intel Xeon).", "HSE06 single point with a search for lower states in our DFT code (292 atoms): 599 s on 32 vCPUs (AMD EPYC).", "HSE06 relaxation in our DFT code, 2 runs (291 atoms): 644 to 842 s each on 32 vCPUs (Intel Xeon).", "HSE06 relaxation in our DFT code (291 atoms): 27 s on one H200.", "HSE06 single point with a search for lower states in our DFT code, 5 runs (291 atoms): 36 to 47 s each on one H200.", "HISS single point with a search for lower states in our DFT code, 5 runs (291 atoms): 49 to 59 s each on one H200.", "HISS single point with a search for lower states in our DFT code (292 atoms): 620 s on 32 vCPUs (AMD EPYC).", "TASK single point with a search for lower states in our DFT code, 6 runs (291 to 292 atoms): 135 to 681 s each on 16 vCPUs (AMD EPYC, Intel Xeon).", "r²SCAN relaxation in our DFT code, 25 runs (293 atoms): 12 to 36 s each on one H100.", "r²SCAN single point with a search for lower states in our DFT code, 3 runs (293 atoms): 17 to 18 s each on one H100.", "HSE06 relaxation in our DFT code, 6 runs (293 atoms): 16 to 38 s each on one H100.", "HSE06 single point with a search for lower states in our DFT code, 3 runs (293 atoms): 40 to 56 s each on one H100.", "HISS single point with a search for lower states in our DFT code, 3 runs (293 atoms): 52 to 69 s each on one H100.", "TASK single point with a search for lower states in our DFT code, 3 runs (293 atoms): 13 to 17 s each on one H100.", "r²SCAN displacements of hydrogen in our DFT code (293 atoms): 426 s on 16 vCPUs (Intel Xeon 6975P-C)."]}